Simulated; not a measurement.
{"formula": "K3VO3S", "space_group": "P2_1/m", "property": "point defect", "of": {"defect": "N on O's site", "site": ["O", "2e", 0.6891, 0.25, 0.5157]}, "method": {"name": "DD-RSH-CAM supercell at one k-point, with the atoms held where r²SCAN left them after a search in PBEsol, and corrected for its size", "program": "VASP 6.6.1, with our DFT code for the band gap and the permittivities, and pydefect 0.10.1 for the correction", "known_error": "Four deep acceptors' levels were 0.4 to 1.2 eV deeper than measured."}, "notes": ["Charges from +1 to −1 were calculated, in a supercell of 64 atoms whose images lie 11.3 Å apart. There, at one mean-value k-point, away from Γ, VASP relaxed twelve defect structures with PBEsol, and then, with r²SCAN, the best at each charge that the defect held. A relaxation stops, often at its first step in the second functional, once it is predicted to gain under 4 meV more in the first or 8 meV in the second, and that gain is counted. One that runs out of steps may have up to 50 meV left. The size correction (after Kumagai and Oba) uses a static permittivity of 5.9 to 7.6 by axis. Of two sites it is on the one that is lowest at a charge of −1, by 0.02 eV in PBEsol. Its other charges were started only there, and on another site its levels may differ.", "VASP then ran DD-RSH-CAM on three of the defect's structures and on the perfect cell, with the atoms held. Those are the states that were stable in r²SCAN or might become so, and the hybrid hasn't tested any other charge. The valence-band top is the perfect cell's highest level, moved by r²SCAN's step from its k-point to the true top, and the gap of 6.4 eV is DD-RSH-CAM's by our DFT code. DD-RSH-CAM's share of exact exchange falls from 100% at short range to 34% at long range, which is the inverse of the crystal's electronic permittivity, and is half way between at 0.4 Å. Where a band edge is made of d levels whose shell isn't full, DD-RSH-CAM's gap can be far too wide: by 1 to 3 eV in the monoxides from MnO to NiO (Liu et al., 2020, J. Phys.: Condens. Matter 32, 015502). In our tests it is 0.7 eV too wide in TiO₂, whose shell is empty, and in LiCoO₂, whose cobalt has no moment, it is 6.5 eV where HSE06 gives 4.2.", "Each charge's spin was chosen at a k-point that splits degenerate levels, and in PBEsol unless another came close there, so a higher one may be the true one. Only the nearest neighbours are listed, so longer bonds may be left out.", "The remaining notes are on the crystal's structure and ground state.", "In a chromate or an alkali metal's vanadate, the gap in r²SCAN can be too wide, as four were by 15 to 23% in our tests."], "caution": "Some of these results are doubtful; see the notes after them.", "values": {"host_band_gap_eV": 6.41, "stable_charges": null, "transition_levels": [{"charges": "+1/0", "above_valence_band_eV": null, "below_conduction_band_eV": null}, {"charges": "0/-1", "above_valence_band_eV": 3.0, "below_conduction_band_eV": 3.42}]}, "structure": {"cell": {"a": 6.595, "b": 5.872, "c": 8.77, "beta": 103.12}, "sites": [["K", "2e", 0.1865, 0.25, 0.0313], ["K", "2e", 0.2551, 0.25, 0.4996], ["K", "2e", 0.7194, 0.25, 0.223], ["V", "2e", 0.8019, 0.25, 0.709], ["O", "2e", 0.6891, 0.25, 0.5157], ["O", "4f", 0.0485, 0.5161, 0.2425], ["S", "2e", 0.5556, 0.25, 0.8475]], "relaxed_in": "r²SCAN", "starting_structure": "a calculated one from the Materials Project"}, "ground_state": {"method": "r²SCAN", "program": "our DFT code", "energy_above_hull_meV_per_atom": 0, "magnetic_order": "none"}, "notes_on_the_results": {"notes": ["The study in r²SCAN has these doubts. At a charge of +1, but for the move of the valence-band top to HSE06's, holes are bound hardly more deeply than in the perfect crystal, if at all, and may lie on the host. So that charge isn't counted. Whether a charge more positive than 0 is stable isn't known, since that turns on an energy that this method can't give. The hybrid ran only on its structures, so a level beside a charge of +1 isn't settled here either.", "As the Fermi level rises through the gap, the defect's charge seems to go from +1 to 0, then −1. (+1/0) isn't settled, and came out 1.75 eV above the valence-band top and 4.66 eV below the conduction-band bottom. (0/−1) lies 3.00 eV above the valence-band top and 3.42 eV below the conduction-band bottom.", "Counting from the valence-band top, the study from r²SCAN's energies, in HSE06's gap of 4.3 eV, has (+1/0) at 0.41 eV; (0/−1) at 1.80 eV. That puts (+1/0) 3.92 eV and (0/−1) 2.54 eV below HSE06's conduction-band bottom. Not all of that study's levels are settled.", "At a charge of −1, it has 1 V at 1.68 Å, where O had 1 V at 1.69 Å. At a charge of 0, with one unpaired electron and 79% of the atoms' spin on one N and one V, it has 1 V at 1.77 Å, where O had 1 V at 1.69 Å. At a charge of +1, with two unpaired electrons and 73% of the atoms' spin on one N and one V, it has 1 V at 1.86 Å, where O had 1 V at 1.69 Å.", "At a charge of −1, DD-RSH-CAM leaves a force of 2.3 eV/Å, net of any in the perfect cell, on an atom, so that state might gain up to some tenths of an eV by relaxing."]}, "run_times": {"this_property": ["Our DFT code, r²SCAN DFPT permittivity and Born charges with their ground state (16 atoms, 36 k-points, further k-points of its own for the field's response): 12 s on 16 vCPUs (AMD EPYC).", "Our DFT code, RPA@r²SCAN dielectric matrix at one q-point with its ground state (16 atoms, 2 k-points, 1,380 empty bands, 150 eV screening cutoff): 55 s on 16 vCPUs (Intel Xeon).", "Our DFT code, DD-RSH-CAM single point (16 atoms, 18 k-points): 49 s on 16 vCPUs (Intel Xeon).", "Our DFT code, DD-RSH-CAM's screened stand-in single point with band energies (16 atoms, 18 k-points, bands at 3 k-points): 71 s on 16 vCPUs (AMD EPYC).", "Our DFT code, r²SCAN single point (16 atoms, 36 k-points): 10 s on 4 vCPUs (Intel Xeon).", "Our DFT code, HSE06 single point with band energies (16 atoms, 18 k-points, bands at 3 k-points): 74 s on 16 vCPUs (AMD EPYC).", "Our DFT code, r²SCAN single point with band energies (16 atoms, 75 k-points, bands at 4 k-points): 15 s on 4 vCPUs (Intel Xeon).", "Our DFT code, r²SCAN DFPT Γ-point phonons, permittivity and Born charges with their ground state (16 atoms, 36 k-points, further k-points of its own for the field's response): 24 s on 16 vCPUs (AMD EPYC).", "pydefect, finite-size charge corrections, 13 runs: 2 s each on 4 vCPUs, summing to 26 s.", "Its runs, timed or not, include those on the perfect crystal, and the semilocal search for the defect's structures."]}}